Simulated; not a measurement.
{"fragment": "cyclo[CH2CHCHCHCHCHCHCH]", "formula": "C8H9", "face": "Cu(111)", "about": "Part of a network of reactions for the thermal atomic layer deposition of Cu on itself. The slab was cut from the crystal at rev-vdW-DF2's lattice (a = 3.608 Å), and is 6.2 Å thick, with its lowest 50% of atoms held. In rev-vdW-DF2's tests of this slab with Cl, CO and an adatom, a finer k-mesh than the energies' moved an energy of adsorption by up to 0.02 eV (1.4%), a wider cell (where the site was the same) by 0.03 eV (2.2%), and more held layers by 0.04 eV (3.0%), where the percentages are of those energies' mean size.", "method": "Plane-wave PAW DFT. rev-vdW-DF2 made the structures and vibrations, from starts that learned potentials proposed, and r²SCAN+rVV10, optB88-vdW and RPBE are single points on those structures. optB88-vdW is close kin to rev-vdW-DF2, so their agreement shows little, and RPBE has no dispersion, so it binds large fragments too weakly. A star marks what is adsorbed. Each fragment is alone in its cell on a clean face, where a film that grows is crowded and rough. Energies are electronic, with no zero-point energy unless they say so. The slab is Cu64, with its lowest 32 atoms held, in a cell of 0.90 nm² by 25 Å, with a dipole correction. Its k-mesh is 2×2 shifted for structures and 4×4 shifted for energies, which are extrapolated from a Gaussian smearing of 0.2 eV. Each energy had a search for lower electronic states. rev-vdW-DF2's also tested for a magnet, and the other methods have spin only where it found one. Free molecules and solids were relaxed in rev-vdW-DF2 too, in cells and meshes of their own, and each method has one cutoff for them and the slab. Atoms count as bonded within 1.22 times the sum of their covalent radii plus 0.1 Å, and hollows of different stacking aren't told apart. Wavenumbers are with the slab held still, so by the reduced mass the stretch of a bond to one of its atoms is too low, by up to about half where that atom is much the lighter.", "search": "The learned potential PET-MAD relaxed 112 starts, which were made by docking it at random sites. It then tried 96 changes to the lowest. Another learned potential relaxed 144 more starts. DFT relaxed 3 of the proposed structures.", "known_errors": ["Against 9 binding energies of H, O and small molecules on Ru, Rh and Ir, derived from measurements, the mean absolute error was 0.33 eV (29% of the mean size) in rev-vdW-DF2, 0.49 (43%) in r²SCAN+rVV10, 0.33 (29%) in optB88-vdW and 0.29 (25%) in RPBE. In rev-vdW-DF2, all of them were too strong. RPBE's error is mostly that of NH₃ and two alkanes, which it binds too weakly or not at all. In rev-vdW-DF2, 7 differences between them of over 0.2 eV (0.61 on average) were 25% off, and 100% had the right sign. So rev-vdW-DF2 missed our pass mark (0.2 eV and 25%, with differences under 50% off and 85% right in sign). Trends between faces are barely tested. No measured case had a halogen, a precursor or a large ligand, or was on Mo or a compound.", "A random 75 early fragments were searched again, about three times as hard and from another seed. In rev-vdW-DF2 that found a state over 0.1 eV lower (3% of a mean formation energy) in 6 of them, by at most 0.8 eV. The larger ones among them had had about 50 to 65 starts on PET-MAD, where later ones have 112."], "first_starts_that_became_something_else_on_PET-MAD": {"[CH]1[CH][CH]2[CH][CH][CH2][CH]2[CH]1*": 5}, "formation_energy_eV": {"reaction": "8 CH4(g) → cyclo[CH2CHCHCHCHCHCHCH]* + 11.5 H2(g)", "rev-vdW-DF2": 8.68, "r²SCAN+rVV10": 9.29, "optB88-vdW": 8.64, "RPBE": 11.59, "range": "2.95 eV, 31% of their mean size (0.65 eV without RPBE)", "signs": "agree"}, "in_rev-vdW-DF2": {"bonded": "C to 1 Cu (×5)", "bonds_to_the_slab_Å": {"C3–Cu(s)": [2.31], "C5–Cu(s)": [2.36], "C7–Cu(s)": [2.18], "C12–Cu(s)": [2.2], "C16–Cu(s)": [2.21]}, "own_bonds_Å": {"C1–C3": 1.42, "C3–C5": 1.42, "C5–C7": 1.41, "C7–C9": 1.51, "C9–C12": 1.5, "C12–C14": 1.4, "C1–C16": 1.41, "C14–C16": 1.44}, "bader_charge_e": -0.41, "bader_charges_e": {"C1": -0.06, "C3": -0.1, "C5": -0.09, "C7": -0.12, "C9": 0.06, "C12": -0.1, "C14": -0.09, "C16": -0.12}, "work_function_eV": {"clean": 5.02, "with_it": 3.97}, "d_band_centre_of_the_bonded_atoms_when_clean_eV": -2.44, "largest_move_of_a_slab_atom_Å": 0.17, "wavenumbers_cm-1": "52 70 79 149 164 188 200 250 292 303 390 450 550 632 699 704 715 743 783 794 835 837 871 897 925 931 981 1074 1130 1168 1258 1266 1292 1334 1357 1387 1391 1412 1436 1460 1475 1499 2833 2923 2955 2968 2976 3003 3017 3031 3032", "poses_and_their_eV_above_it_on_the_structures_mesh": [["C to 1 Cu (×5)", 0.0], ["C to 1 Cu (×4)", 0.01], ["C to 1 Cu (×2)", 0.54]], "structure_Å": "C1 0.00 0.00 2.36; H2 0.22 1.06 2.53; C3 1.18 -0.78 2.29; H4 2.09 -0.22 2.51; C5 1.39 -2.19 2.18; H6 2.46 -2.45 2.16; C7 0.54 -3.31 2.18; H8 1.11 -4.24 2.25; C9 -0.82 -3.46 2.84; H10 -0.68 -3.18 3.91; H11 -1.04 -4.54 2.83; C12 -2.06 -2.75 2.36; H13 -2.97 -3.32 2.56; C14 -2.26 -1.38 2.24; H15 -3.32 -1.08 2.25; C16 -1.39 -0.23 2.25; H17 -1.97 0.70 2.38; Cu(s) 1.63 -0.36 0.07; Cu(s) 0.41 -2.70 0.09; Cu(s) -2.21 -2.60 0.17; Cu(s) -0.97 -0.28 0.08"}, "run_times": ["a search for a fragment's poses with the learned potential PET-MAD (81 atoms): 841 s on 16 vCPUs (AMD EPYC).", "relaxations with a learned potential, and not DFT (81 atoms): 27 s on one shared H100.", "rev-vdW-DF2 relaxation of a slab, 4 runs (64 to 81 atoms): 33 to 342 s each on 16 vCPUs (AMD EPYC, Intel Xeon).", "rev-vdW-DF2 single point on a slab, with a search for lower electronic states, 3 runs (64 to 81 atoms): 22 to 374 s each on 16 vCPUs (AMD EPYC).", "r²SCAN+rVV10 single point on a slab, with a search for lower electronic states, 2 runs (64 to 81 atoms): 191 to 210 s each on 16 vCPUs (AMD EPYC).", "optB88-vdW single point on a slab, with a search for lower electronic states, 2 runs (64 to 81 atoms): 73 to 201 s each on 16 vCPUs (Intel Xeon).", "RPBE single point on a slab, with a search for lower electronic states, 2 runs (64 to 81 atoms): 50 to 62 s each on 16 vCPUs (AMD EPYC, Intel Xeon).", "rev-vdW-DF2 force constants of an adsorbate by finite differences in the DFT code, 3 runs (81 atoms): 384 to 572 s each on 16 vCPUs (AMD EPYC)."]}